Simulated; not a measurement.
{"formula": "Cu4ZnAl3", "space_group": "Pmma", "property": "relaxed structure and formation energy", "method": {"name": "r²SCAN", "program": "dft", "known_error": "On alloys and other crystals with few anions or none in our tests, it missed measured formation enthalpies by 0.05 eV per atom and volumes by 1.5% on average. Its competing phases and elements may have used any of our builds. Put on one zero, their energies agreed within 0.13 meV per atom in nine of ten, but about one magnetic run in fifty ended in another state."}, "notes": ["DFT took every step of the relaxation. No distortion of lower symmetry was looked for, except any that an order of spins or orbitals brings, so the crystal may be unstable against one.", "The hull is built from a list of measured and predicted phases of these elements, in the same method. Most of those were relaxed by a learned potential and then loosely by DFT, which in a few left the potential's cell as it was.", "In our tests the cohesive energies of 22 transition metals missed by 0.4 eV per atom on average, and a compound carries its elements' errors in proportion.", "The states at the Fermi level are averaged over about 0.1 eV.", "A label such as Cu1 counts that element's sites, in the structure's order.", "The formation energy is relative to fcc Cu, hcp Zn and fcc Al."], "caution": "Some of these results are doubtful; see the notes after them.", "values": {"formation_energy_eV_per_atom": -0.187, "energy_above_hull_meV_per_atom": 27, "cohesive_energy_eV_per_atom": 3.67, "band_gap_eV": 0.0, "states_at_fermi_level_per_eV_per_atom": 0.19, "unenhanced_sommerfeld_coefficient_mJ_per_K2_per_mol_of_atoms": 0.45, "density_g_per_cm3": 6.48, "volume_Å3_per_atom": 12.82, "magnetic_order": "none", "dimensions_of_bonding": 3, "is_polar": false, "nearest_neighbours_Å": {"Cu–Al": 2.55, "Cu–Zn": 2.58}, "neighbours": {"Cu1": "6 Al (2 at 2.56, 2 at 2.57 and 2 at 2.60 Å), 2 Zn at 2.61 Å and 4 Cu (2 at 2.69, 1 at 2.72 and 1 at 2.75 Å) [cuboctahedron]", "Cu2": "6 Al at 2.55 to 2.67 Å, 2 Zn at 2.58 Å and 4 Cu (2 at 2.69, 1 at 2.73 and 1 at 2.74 Å) [anticuboctahedron]", "Zn": "8 Cu (4 at 2.58 and 4 at 2.61 Å) and 4 Al (2 at 2.72 and 2 at 2.73 Å) [cuboctahedron]", "Al1": "8 Cu (4 at 2.58 and 4 at 2.60 Å), 2 Zn at 2.73 Å and 2 Al at 2.74 Å [cuboctahedron]", "Al2": "8 Cu (6 at 2.57 and 2 at 2.64 Å), 2 Zn at 2.72 Å and 2 Al at 2.73 Å [anticuboctahedron]", "Al3": "8 Cu (2 at 2.55, 4 at 2.56 and 2 at 2.67 Å) and 4 Al (2 at 2.73 and 2 at 2.74 Å) [anticuboctahedron]"}, "lowest_mixture_of_other_formulas": [{"formula": "CuAl", "space_group": "C2/m", "share_of_atoms": 0.675, "formation_energy_eV_per_atom": -0.238, "structure_is_from": "the Materials Project"}, {"formula": "Cu5Zn8", "space_group": "I-43m", "share_of_atoms": 0.203, "formation_energy_eV_per_atom": -0.126, "structure_is_from": "the Materials Project"}, {"formula": "Cu9Al4", "space_group": "P-43m", "share_of_atoms": 0.122, "formation_energy_eV_per_atom": -0.23, "structure_is_from": "the Materials Project"}], "energy_above_that_mixture_meV_per_atom": 27}, "structure": {"cell": {"a": 8.457, "b": 5.464, "c": 4.44}, "sites": [["Cu", "4g", 0, 0.2515, 0], ["Cu", "4k", 0.25, 0.2505, 0.3751], ["Zn", "2c", 0, 0, 0.5], ["Al", "2d", 0, 0.5, 0.5], ["Al", "2e", 0.25, 0, 0.8841], ["Al", "2f", 0.25, 0.5, 0.891]], "relaxed_in": "r²SCAN", "before_relaxation": {"source": "a calculated one from the Alexandria database", "space_group": "Pmma", "cell": {"a": 8.63, "b": 5.486, "c": 4.497}, "sites": [["Cu", "4g", 0, 0.2522, 0], ["Cu", "4k", 0.25, 0.251, 0.374], ["Zn", "2c", 0, 0, 0.5], ["Al", "2d", 0, 0.5, 0.5], ["Al", "2e", 0.25, 0, 0.8822], ["Al", "2f", 0.25, 0.5, 0.8884]]}}, "notes_on_the_results": {"notes": ["Started from a learned potential's guess instead, DFT relaxes the crystal into another form, which isn't clearly lower.", "Another structure of this formula, one from Alexandria in space group P4/mmm, lies 3 meV per atom above the crystal, which counts as a tie, and has nearly the same volume.", "No lower state came from starting with parallel spins."]}, "run_times": {"relaxation_and_ground_state": ["The learned potential PET-MAD, first guess at the structure, which DFT may not use (16 atoms): 13 s on 4 vCPUs (AMD EPYC).", "r²SCAN single point, 6 runs (16 atoms): from 13 s (144 k-points, light settings) to 22 s (144 k-points, spin-polarised, light settings) on 4 vCPUs (AMD EPYC), summing to 1.8 min.", "r²SCAN single point, 3 runs (16 atoms): from 8 s (450 k-points) to 11 s (180 k-points, spin-polarised, light settings) on 16 vCPUs, summing to 29 s.", "r²SCAN relaxation, 5 runs (16 atoms): from 12 s (180 k-points, 6 steps) to 33 s (432 k-points, 8 steps) on 16 vCPUs (AMD EPYC), summing to 98 s.", "r²SCAN single point with band energies (16 atoms, 240 k-points, bands at 210 k-points): 17 s on 16 vCPUs (AMD EPYC).", "Together these used 46 vCPU-minutes."]}}